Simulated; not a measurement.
{"formula": "Pd13Te3", "space_group": "Fd-3m", "property": "lattice thermal conductivity", "of": {"temperature_K": 600}, "method": {"name": "the phonons' Boltzmann equation with three-phonon, four-phonon and isotope scattering but none by electrons, and wave-like tunnelling between branches, on forces from r²SCAN", "program": "The DFT code, phono3py 4.13 and FourPhonon 1.3, with our own scripts for the force constants", "known_error": "In our tests near 300 K, some in PBEsol, crystals that were too anharmonic for this method or had imaginary modes came out at 0.3 to 4 times the measured value."}, "notes": ["In r²SCAN the crystal has no gap, or one of under 0.1 eV. Heat that electrons carry, which is most of a good metal's, is left out, and so is their scattering of phonons. In our test, InAs, InSb and black phosphorus, whose calculated gaps are under 0.1 eV, came within 13% of their measured conductivities. Cu, TiC and θ-TaN came within 15% of the lattice's part in published calculations that have that scattering, but W was 4 times as high. Al was about 2 to 3.5 times as high as published even without it. TiN, HfN, TaC and NbC, which were checked for their high values, were 4 to 9 times as high as published lattice parts.", "An element's sites are numbered in the order in which the structure lists them.", "The supercells' electrons are smeared by 0.2 eV, which weakens any anomaly that comes from the Fermi surface.", "Wavevectors q are in the reciprocal axes of the conventional cell.", "The values leave out spin–orbit coupling."], "caution": "Some of these results are doubtful; see the notes after them.", "structure": {"origin_choice": 2, "cell": {"a": 12.788}, "sites": [["Pd", "8a", 0.125, 0.125, 0.125], ["Pd", "16d", 0.5, 0.5, 0.5], ["Pd", "32e", 0.2605, 0.2605, 0.2605], ["Pd", "48f", 0.3623, 0.125, 0.125], ["Te", "8b", 0.375, 0.375, 0.375], ["Te", "16c", 0, 0, 0]], "relaxed_in": "r²SCAN", "starting_structure": "a measured one from the Crystallography Open Database"}, "values": {"conductivity_W_per_m_K": null}, "ground_state": {"method": "r²SCAN", "program": "dft", "energy_above_hull_meV_per_atom": 9, "magnetic_order": "none"}, "notes_on_the_results": {"notes": ["The conductivity isn't settled, since in displacements as large as thermal motion's at 600 K the cubic forces are 38.4% of the harmonic ones, and we trust force constants of the lattice at rest only up to 30%. The fitted force constants give no imaginary phonon.", "Its phonons' widths are on average 25.0% of their frequencies, counting none as over 100%, where we trust this perturbation theory only up to 8%. The solution itself came to 0.61 W/(m K), as a mean over directions. That and the figures below may be far off, and count as no values. In our tests, crystals that were too anharmonic mostly came out at 0.4 to 0.9 times their measured conductivities, but CuI at 4 times. The force constants were fitted to the forces in 28 randomly displaced supercells, without the long-range forces of Born charges, which need a gap.", "The heat capacity is 2.52 MJ/(m³ K). In displacements as large as classical thermal motion's, the cubic forces are 38% of the harmonic ones. The strongest bonds set that figure, which says little of a loosely held atom. Over all the modes, most of which carry little heat, the phonons' widths are on average 25.0% of their frequencies. Four-phonon collisions make 27% of the scattering of those that carry the heat.", "Half of the heat is carried by phonons below 40 cm⁻¹, and nine tenths below 114, in a spectrum that reaches 203 and whose widest gap runs from 177 to 195. Half is carried by free paths of over 0.84 nm, in modes that hold 1.9% of the heat capacity. Half is carried by phonons that are faster than 1.7 km/s, and half by those that live longer than 0.45 ps. These medians follow whichever modes still carry the heat, so more scattering can raise them.", "By frequency, in steps of 20 cm⁻¹ from zero, the shares of the heat are 9, 46, 12, 14, 7, 6 and 4%, with 4% above 140. By branch, counted from the lowest at each wavevector, the first 6 carry 8, 12, 8, 4, 3 and 19%, and the other 90 together 45%.", "These are the 8 modes with the largest shares of the heat on this mesh of 125 wavevectors, each with its number of equivalent wavevectors, its frequency, speed and lifetime, and their joint share: branch 6 at q = (2/5, 0, 0), ×6, 38 cm⁻¹, 3.5 km/s, 2.4 ps, 11.6%; branch 6 at q = (1/5, 1/5, 1/5), ×8, 40 cm⁻¹, 3.6 km/s, 0.97 ps, 7.4%; branch 2 at q = (3/5, 1/5, 1/5), ×24, 27 cm⁻¹, 2.5 km/s, 0.75 ps, 5.7%; branch 2 at q = (1/5, 1/5, 1/5), ×8, 13 cm⁻¹, 1.4 km/s, 2.8 ps, 3.4%; branch 1 at q = (1/5, 1/5, 1/5), ×8, 13 cm⁻¹, 1.4 km/s, 2.8 ps, 3.4%; branch 15 at q = (2/5, 2/5, 0), ×12, 61 cm⁻¹, 2.9 km/s, 0.45 ps, 2.5%; branch 3 at q = (2/5, 2/5, 0), ×12, 33 cm⁻¹, 1.8 km/s, 1.0 ps, 2.3%; branch 1 at q = (3/5, 3/5, 1/5), ×24, 17 cm⁻¹, 1.6 km/s, 0.72 ps, 2.0%. The modes nearest Γ also stand for the longer waves that the mesh misses, so their shares, and those of the lowest frequencies, depend on the mesh. The four-phonon rates are sampled at random, so the lifetime and share of a mode that is scattered mostly that way can be far off.", "It would be 11% higher without four-phonon scattering, 2% higher with one isotope of each element, and the same by relaxation times, which treat every collision as resisting the flow. Tunnelling between modes gives 74% of it, or 0.45 W/(m K), which is left out of the shares of the heat above. Our own correction for the longest sound waves, which phono3py's mesh samples poorly, gives 3% of the conductivity. In grains of 100 nm, whose walls scatter every phonon, it is 0.60 W/(m K), or 98% as much. Of the heat in those grains, tunnelling aside, half is carried below 40 cm⁻¹ and nine tenths below 114, and the lowest three branches carry 28%. Tunnelling isn't calculated again for the mean values without four-phonon scattering, with one isotope of each element and in grains, but is held at 0.45 W/(m K).", "By the fitted force constants, the lowest optical mode at Γ is 12 cm⁻¹, with 74% of its kinetic energy on Pd (50% on Pd4 and 18% on Pd3) and 26% on Te (26% on Te2); and the lowest mode of the waves that double the cell, at X, is 17 cm⁻¹, moving the atoms mostly across the wavevector, with 69% of its kinetic energy on Pd (34% on Pd4 and 24% on Pd3) and 31% on Te (16% on Te2 and 15% on Te1). Under 40 cm⁻¹ the fit can be off by tens of cm⁻¹, and can hide a weak instability.", "At 600 K its phonons are strongly damped. Heat then also shifts their frequencies, which is left out, and can change the value by a third or more. This cell is nearly made up of copies of a smaller one, whose branches it folds together, so tunnelling's share isn't settled. In our test, on structures that a learned potential relaxed and with its forces, practically pure MgO, Si and AlN in cells of 16 to 64 atoms got 11 to 25% less conductivity than in their own cells, and up to 22% of it counted as tunnelling, against under 1%.", "A separate calculation of its harmonic spectrum, by frozen waves, found no imaginary mode at its own wavevectors."]}, "run_times": {"this_property": ["Drawing of randomly displaced supercells: 2 s on 4 vCPUs (AMD EPYC).", "r²SCAN single point, 32 runs: from 76 s (96 atoms, 12 k-points) to 5.2 min (96 atoms, 32 k-points) on 16 vCPUs (AMD EPYC), summing to 89 min.", "phono3py and FourPhonon, phonon Boltzmann transport with three-phonon scattering and randomly sampled four-phonon processes, after a fit of force constants to given forces (32 atoms, 125 three-phonon q-points): 77 s on 16 vCPUs (AMD EPYC).", "Together these used 24 vCPU-hours."]}}